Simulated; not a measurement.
{"formula": "Sc2Ga5Al", "space_group": "Pbam", "property": "orbital make-up of the electronic states", "method": {"name": "r²SCAN, with Löwdin's projections of the states", "program": "our DFT code", "known_error": "In our tests on 61 crystals, our DFT code and VASP agreed within 0.05 eV on a centre and 1 point on a share nine times in ten, but another choice of orbitals often changes a share by 10 to 60% of itself, and typically moves a centre by 0.1 eV, or by 0.3 for an early metal's d and 0.7 for a metal's p."}, "notes": ["Our DFT code projects the states on free atoms' orbitals, made orthogonal by Löwdin's method, and our own script averages over energy, so counts and shares are approximate.", "A shell's centre is the mean energy of the middle 80% of its filled states, over all its element's atoms, and its marks are the means around their 10% and 90% points. Its count includes its share of the bonds, so a formally empty shell has one too.", "Energies are from the Fermi level, and states are counted down to −17 eV. A shell may have gaps between its marks, so its centre is a mean and needn't be a level. Weight in a distant band can pull a mark far out, and the centre too.", "Densities of states are of both spins, and are converged to about 5%, except beside narrow peaks and in dips. Those at the Fermi level are averaged over about 0.1 eV, so beside a steep edge they take in its tail.", "The rest of the states lies in shells that aren't named, such as most elements' outer s, or in no orbital, as between the atoms. Most metals' empty p shells aren't projected on, so their neighbours' counts and shares take in part of that weight.", "The d shell of Sc is wide enough to take in part of the neighbours' states, so its weight in the filled states and at the Fermi level can be too high."], "values": {"filled_shells": {"Sc 3d": {"electrons_per_atom": 2.1, "centre_eV": -2.31, "lower_mark_eV": -6.2, "upper_mark_eV": -0.4}, "Ga 4s": {"electrons_per_atom": 1.1, "centre_eV": -6.58, "lower_mark_eV": -10.1, "upper_mark_eV": -2.3}, "Ga 4p": {"electrons_per_atom": 2.1, "centre_eV": -3.85, "lower_mark_eV": -8.6, "upper_mark_eV": -1.0}, "Al 3p": {"electrons_per_atom": 2.0, "centre_eV": -4.17, "lower_mark_eV": -9.0, "upper_mark_eV": -1.1}}, "states_at_the_fermi_level_per_eV_per_atom": 0.4, "mean_states_per_eV_per_atom_in_ranges_from_the_fermi_level": {"−1.5 to 0 eV": 0.33, "−0.3 to 0 eV": 0.35, "0 to 0.3 eV": 0.37, "0 to 1.5 eV": 0.42}, "shares_at_the_fermi_level_percent": {"Sc 3d": 35, "Ga 4p": 35, "Ga 4s": 17, "Al 3p": 7, "the rest": 7}, "states_at_the_fermi_level_per_eV_per_atom_of_its_element": {"Sc 3d": 0.56, "Ga 4s": 0.11, "Ga 4p": 0.22, "Al 3p": 0.22}}, "structure": {"cell": {"a": 5.742, "b": 11.493, "c": 4.085}, "sites": [["Sc", "4g", 0.2418, 0.1273, 0], ["Ga", "2b", 0, 0, 0.5], ["Ga", "4g", 0.2422, 0.3775, 0], ["Ga", "4h", 0.0046, 0.7472, 0.5], ["Al", "2d", 0, 0.5, 0.5]], "relaxed_in": "r²SCAN", "starting_structure": "a calculated one from the Alexandria database"}, "ground_state": {"method": "r²SCAN", "program": "our DFT code", "energy_above_hull_meV_per_atom": 0, "magnetic_order": "none"}, "notes_on_the_results": {"notes": ["Within 1.5 eV of the Fermi level the density of states, per eV and atom and averaged over about 0.1 eV, is highest (0.54) at +1.05 eV. Within 1.5 eV of the Fermi level it is lowest (0.27) at −0.75 eV."]}, "run_times": {"this_property": ["Our DFT code, r²SCAN single point with density of states (16 atoms, 162 k-points, 1,152-point k-mesh for the density of states): 53 s on 16 vCPUs (AMD EPYC)."]}}